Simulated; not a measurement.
{"formula": "Cs2PbF6", "space_group": "P-3m1", "property": "relaxed structure and formation energy", "method": {"name": "r²SCAN", "program": "dft", "known_error": "On oxides and halides in our tests, it missed measured formation enthalpies by 0.07 eV per atom and volumes by 1% on average. Its competing phases and elements may have used any of our builds. Put on one zero, their energies agreed within 0.13 meV per atom in nine of ten, but about one magnetic run in fifty ended in another state."}, "notes": ["A learned potential took the relaxation's first steps, and DFT finished it. No distortion of lower symmetry was looked for, except any that an order of spins or orbitals brings, so the crystal may be unstable against one.", "The values with spin–orbit coupling rest on a further run, with no atom moved. All the others leave it out. In our tests on four compounds of Pb, formation energies lay 0.12 eV per atom below measured enthalpies on average without the coupling, and 0.03 below with it.", "The hull is built from a list of measured and predicted phases of these elements, in the same method. Most of those were relaxed by a learned potential and then loosely by DFT, which in a few left the potential's cell as it was.", "Without spin–orbit coupling, which lowers free atoms of Tl, Pb, Bi and Po, the cohesive energy is too high.", "The formation energy is relative to bcc Cs, fcc Pb and F₂ molecules.", "The gap of a halide in r²SCAN is typically 25 to 35% too narrow, by our tests."], "caution": "Some of these results are doubtful; see the notes after them.", "structure": {"cell": {"a": 6.429, "c": 5}, "sites": [["Cs", "2d", "1/3", "2/3", 0.2964], ["Pb", "1a", 0, 0, 0], ["F", "6i", 0.1569, 0.8431, 0.7743]], "relaxed_in": "r²SCAN", "before_relaxation": {"source": "a calculated one, made by putting other elements into a structure from the Materials Project or the Crystallography Open Database and relaxing it with the learned potential PET-OMat", "space_group": "P-3m1", "cell": {"a": 6.549, "c": 5.181}, "sites": [["Cs", "2d", "1/3", "2/3", 0.3021], ["Pb", "1a", 0, 0, 0], ["F", "6i", 0.1565, 0.8435, 0.7781]]}}, "values": {"formation_energy_eV_per_atom": -2.656, "energy_above_hull_meV_per_atom": 0, "cohesive_energy_eV_per_atom": 3.71, "band_gap_eV": 4.52, "gap_is_direct": false, "least_direct_gap_eV": 4.6, "density_g_per_cm3": 5.45, "volume_Å3_per_atom": 19.89, "magnetic_order": "none", "formation_energy_with_spin_orbit_eV_per_atom": -2.624, "band_gap_with_spin_orbit_eV": 4.51, "least_direct_gap_with_spin_orbit_eV": 4.57, "dimensions_of_bonding": 3, "is_polar": false, "nearest_neighbours_Å": {"Pb–F": 2.08, "Cs–F": 3.09}, "neighbours": {"Cs": "12 F (3 at 3.09, 6 at 3.24 and 3 at 3.27 Å) [CsF₁₂ anticuboctahedron]", "Pb": "6 F at 2.08 Å [PbF₆ octahedron, angles 87 to 93°]", "F": "1 Pb at 2.08 Å and 4 Cs (1 at 3.09, 2 at 3.24 and 1 at 3.27 Å)"}, "shortest_distances_of_other_pairs_Å": {"Cs–Pb": 4.0}, "lowest_mixture_of_other_formulas": [{"formula": "Cs3PbF7", "space_group": "P4/mbm", "share_of_atoms": 0.611, "formation_energy_eV_per_atom": -2.68, "structure_is_by_analogy": true}, {"formula": "CsPbF5", "space_group": "Cmce", "share_of_atoms": 0.389, "formation_energy_eV_per_atom": -2.45, "structure_is_by_analogy": true}], "energy_above_that_mixture_meV_per_atom": -65}, "notes_on_the_results": {"notes": ["Learned potentials relaxed some other structures of this formula and put them higher, and DFT didn't calculate them, so one may still be lower. The nearest is in space group Fm-3m, and is estimated to lie about 30 meV per atom higher.", "The relaxed crystal is itself among the listed phases, one built by analogy with a form of Cs₂SnF₆.", "No moments survive from a start with parallel spins.", "The band gap is indirect, from M to Γ. The least direct gap lies at Γ."]}, "run_times": {"relaxation_and_ground_state": ["r²SCAN single point, 3 runs (9 atoms): from 6 s (36 k-points) to 10 s (60 k-points, spin-polarised) on 4 vCPUs (Intel Xeon), summing to 23 s.", "r²SCAN relaxation (9 atoms, 60 k-points, 5 steps): 10 s on 4 vCPUs (Intel Xeon).", "r²SCAN single point with band energies, 2 runs (9 atoms, 60 k-points): 4 s (bands at 9 k-points) and 10 s (bands at 52 k-points) on 4 vCPUs (Intel Xeon).", "r²SCAN+SOC single point with band energies (9 atoms, 36 k-points, bands at 10 k-points): 15 s on 4 vCPUs (Intel Xeon).", "Together these used 4.1 vCPU-minutes."]}}